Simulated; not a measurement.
{"formula": "TiTaFe2", "space_group": "P4/mmm", "property": "magnetic moments under pressure", "method": {"name": "r²SCAN, from cells of slightly less and more volume with the shape and atoms relaxed, at 0 K", "program": "dft", "known_error": "In our tests of r²SCAN on three strongly magnetic metals, the net moment's fall with pressure was within 12% of the measured one in two of them, but three times too small in YFe₂, and in 29 crystals whose d ln m/d ln V was 1 or more, another meta-GGA found no magnetic order in half, and typically differed by a factor of two in the rest."}, "notes": ["The values leave out spin–orbit coupling.", "The remaining notes are on the crystal's structure and ground state.", "r²SCAN puts the magnetic metals Cr, Fe and Co too low in energy beside many of their compounds, so one that has been made can seem unstable, most of all where that element is among its competing phases.", "r²SCAN can give a metal moments that are too large, or that the real one lacks, and can choose the wrong order."], "caution": "Some of these results are doubtful; see the notes after them.", "values": {"log_moment_slope_with_log_volume": 4.68, "hydrostatic_bulk_modulus_GPa": 155}, "structure": {"cell": {"a": 4.276, "c": 3.017}, "sites": [["Ti", "1a", 0, 0, 0], ["Ta", "1c", 0.5, 0.5, 0], ["Fe", "2e", 0, 0.5, 0.5]], "relaxed_in": "r²SCAN", "starting_structure": "a calculated one from the Alexandria database"}, "ground_state": {"method": "r²SCAN", "program": "dft", "energy_above_hull_meV_per_atom": 31, "magnetic_order": "ferrimagnetic"}, "notes_on_the_results": {"notes": ["With 2% less and more volume (steps of 0.02 in ln V), and the shape and atoms relaxed, in the same magnetic order, the pressure changes by +3.49 and −2.70 GPa, which is a bulk modulus of 155 GPa. Each 1% of volume changes a by 0.36% and c by 0.29%.", "The integral of the spin density's size, which is 1.18 μB per atom, changes by −7.81% when squeezed and by +10.90% when stretched, so d ln m/d ln V is 4.68. The net moment changes by −0.034 and +0.105 μB per formula unit.", "Its elastic constants give a hydrostatic bulk modulus of 165 GPa instead, so the modulus and any slopes are rough."]}, "run_times": {"this_property": ["r²SCAN relaxation in a fixed cell, 5 runs (4 atoms, 3,630 k-points, spin-polarised, 1 step): 6 to 25 s each on 16 vCPUs, summing to 84 s."]}}